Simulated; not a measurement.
{"formula": "Mn2Co5SnB2", "space_group": "P4/mbm", "property": "magnetocrystalline anisotropy and orbital moments", "method": {"name": "r²SCAN with spin–orbit coupling, in the projected form, by second variation, summed by tetrahedra, without the spins' canting", "program": "dft", "known_error": "On 20 ferromagnetic metals in our tests, given their measured structures and orders, it had the measured easy direction for 16 and the anisotropy constant within a factor of two for 10, but another order can reverse its sign. r²SCAN has no unique form for spins that can tilt. On 60 random magnets with small cells, in the DFT code but with smearing, older PAW data and coarser k-meshes, the spin–orbit part in its multicollinear form, which we trust less, differed from the projected form's by a median of 21%, and had the other sign for 6."}, "notes": ["The anisotropy field is 2K/M, the magnetic hardness is √(K/μ₀M²), and the bound on the energy product is for a coercivity as large as that field.", "The anisotropy is for 0 K, and includes the dipolar energy. We haven't tested the orbital moments against measurements.", "An element's sites are numbered as they come in the structure.", "The remaining notes are on the crystal's structure and ground state.", "r²SCAN puts the magnetic metals Cr, Fe and Co too low in energy beside many of their compounds, so one that has been made can seem unstable, most of all where that element is among its competing phases. r²SCAN puts grey tin, the reference for Sn, about 0.1 eV per atom too far below white tin, the metal (against the real difference in Mehl et al., arXiv:2010.07168). So a metal's formation energy can be about 0.1 eV too high for each Sn atom, as our fit to measured intermetallics also finds, with a wide scatter. That changes its energy above the hull only where elemental Sn is a competing phase.", "r²SCAN can give a metal moments that are too large, or that the real one lacks, and can choose the wrong order."], "values": {"anisotropy_constant_MJ_per_m3": 1.01, "anisotropy_energy_meV_per_magnetic_atom": 0.098, "easy_axis": "c", "direction_is_clear_of_the_k_point_error": true, "anisotropy_field_T": 2.3, "magnetic_hardness_parameter": 1.03, "bound_on_the_energy_product_kJ_per_m3": 240, "spin_magnetisation_T": 1.1, "orbital_moments_μB": {"spins along c": {"Mn": 0.013, "Co1": 0.021, "Co2": 0.028, "Sn": 0.006}, "spins along a": {"Mn": 0.014, "Co1": 0.025, "Co2": 0.024, "Sn": 0.002}}}, "structure": {"cell": {"a": 8.672, "c": 2.903}, "sites": [["Mn", "4g", 0.1755, 0.6755, 0], ["Co", "2c", 0, 0.5, 0.5], ["Co", "8j", 0.0707, 0.2272, 0.5], ["Sn", "2a", 0, 0, 0], ["B", "4g", 0.3801, 0.8801, 0]], "relaxed_in": "r²SCAN", "starting_structure": "a guess, made by putting other elements into a known structure and scaling its cell"}, "ground_state": {"method": "r²SCAN", "program": "dft", "energy_above_hull_meV_per_atom": 82, "magnetic_order": "ferromagnetic"}, "notes_on_the_results": {"notes": ["Spin–orbit coupling is added to the collinear state by second variation. In r²SCAN the spin moments within atomic spheres are Mn 3.62, Co1 0.79, Co2 0.75, Sn −0.04, B −0.12 μB. The magnetic atoms are taken to be those of Mn, Co1 and Co2.", "The easy axis is c. Spins at right angles to it, along a, cost 0.098 meV per magnetic atom more, so K = 1.01 MJ/m³, to within about 0.02 from the k-points and how they are summed.", "In meV per magnetic atom, the energy along a less that along c is made of +0.083 from spin–orbit coupling in second variation with smearing, +0.000 from removing the smearing and +0.015 from the dipolar fields between the atoms (without a sample's shape). Half the change in each element's spin–orbit energy is Mn +0.006, Co +0.078, Sn −0.001, B +0.000. That splits what two elements cause together equally between them, and would add up to the first part if second order were exact.", "Orbital moments are means over a site's atoms, projected on orthogonalised (Löwdin) atomic orbitals, in second variation, and positive where parallel to the atom's spin.", "The dipolar part is summed over the spin density of the run without spin–orbit coupling. It leaves out each atom's field on itself, taking an atom to be all the points that lie nearest to it.", "In its projected form, r²SCAN sees the spin density only along the direction that is being tested, so a tilt of the spins away from that direction has no exchange field. Symmetry lets the spins cant when they lie along some of these directions. The projected form leaves out the energy of that canting, which can exceed the whole anisotropy, and reverse its sign.", "The finest k-mesh has 1,296 points. The directions' energies are summed on it by tetrahedra, which have no smearing but converge more slowly with the k-mesh. The density, the spin and orbital moments and the elements' shares have a Gaussian smearing of 0.1 eV. The PAW data and the cutoff, of 561 eV, are the defaults of the DFT code."]}, "run_times": {"this_property": ["r²SCAN single point (20 atoms, 162 k-points, spin-polarised): 71 s on 8 vCPUs (Intel Xeon).", "NumPy and SciPy, dipolar sum over the spin density: 36 s on 8 vCPUs (Intel Xeon).", "r²SCAN single point with force-theorem magnetic anisotropy, continued from the converged state (20 atoms, 162 k-points, 1,296-point k-mesh for the non-self-consistent bands, spin-polarised): 9.1 min on 8 vCPUs (Intel Xeon).", "Together these used 87 vCPU-minutes."]}}